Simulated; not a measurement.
{"formula": "Sc4Ag3Ga", "space_group": "R-3m", "property": "relaxed structure and formation energy", "method": {"name": "r²SCAN", "program": "dft", "known_error": "On alloys and other crystals with few anions or none in our tests, it missed measured formation enthalpies by 0.05 eV per atom and volumes by 1.5% on average. Its competing phases and elements may have used any of our builds. Put on one zero, their energies agreed within 0.13 meV per atom in nine of ten, but about one magnetic run in fifty ended in another state."}, "notes": ["The hull is built from a list of measured and predicted phases of these elements, in the same method. Most of those were relaxed by a learned potential and then loosely by DFT, which in a few left the potential's cell as it was.", "In our tests the cohesive energies of 22 transition metals missed by 0.4 eV per atom on average, and a compound carries its elements' errors in proportion.", "The states at the Fermi level are averaged over about 0.1 eV.", "A label such as Sc1 counts that element's sites, in the structure's order.", "The formation energy is relative to hcp Sc (ferromagnetic in r²SCAN, unlike the real metal; the moments lower that metal by about 40 meV per Sc atom), fcc Ag and α-Ga."], "structure": {"cell": {"a": 4.805, "c": 23.604}, "sites": [["Sc", "6c", 0, 0, 0.1266], ["Sc", "6c", 0, 0, 0.3764], ["Ag", "3a", 0, 0, 0], ["Ag", "6c", 0, 0, 0.2515], ["Ga", "3b", 0, 0, 0.5]], "relaxed_in": "r²SCAN", "before_relaxation": {"source": "a guess, made by putting other elements into a known structure and scaling its cell", "space_group": "R-3m", "cell": {"a": 4.829, "c": 23.721}, "sites": [["Sc", "6c", 0, 0, 0.1239], ["Sc", "6c", 0, 0, 0.3745], ["Ag", "3a", 0, 0, 0], ["Ag", "6c", 0, 0, 0.2451], ["Ga", "3b", 0, 0, 0.5]]}}, "values": {"formation_energy_eV_per_atom": -0.377, "energy_above_hull_meV_per_atom": 12, "cohesive_energy_eV_per_atom": 3.82, "band_gap_eV": 0.0, "states_at_fermi_level_per_eV_per_atom": 0.71, "unenhanced_sommerfeld_coefficient_mJ_per_K2_per_mol_of_atoms": 1.68, "density_g_per_cm3": 6.05, "volume_Å3_per_atom": 19.67, "magnetic_order": "none", "dimensions_of_bonding": 3, "is_polar": false, "nearest_neighbours_Å": {"Sc–Ag": 2.92, "Sc–Ga": 2.92}, "neighbours": {"Sc1": "3 Ga at 2.93 Å, 5 Ag (1 at 2.95, 3 at 2.97 and 1 at 2.99 Å) and 6 Sc (3 at 3.36 and 3 at 3.40 Å)", "Sc2": "1 Ga at 2.92 Å, 7 Ag (3 at 2.92 and 4 at 2.95 Å) and 6 Sc (3 at 3.40 and 3 at 3.44 Å)", "Ag1": "8 Sc (6 at 2.95 and 2 at 2.99 Å) and 6 Ag at 3.38 Å", "Ag2": "8 Sc (3 at 2.92, 2 at 2.95 and 3 at 2.97 Å), 3 Ag at 3.38 Å and 3 Ga at 3.42 Å", "Ga": "8 Sc (2 at 2.92 and 6 at 2.93 Å) and 6 Ag at 3.42 Å"}, "lowest_mixture_of_other_formulas": [{"formula": "ScAg", "space_group": "Pm-3m", "share_of_atoms": 0.5, "formation_energy_eV_per_atom": -0.266, "structure_is_from": "the Materials Project"}, {"formula": "Sc3Ga2", "space_group": "I4/mcm", "share_of_atoms": 0.312, "formation_energy_eV_per_atom": -0.643, "structure_is_from": "the Materials Project"}, {"formula": "ScAg2", "space_group": "I4/mmm", "share_of_atoms": 0.188, "formation_energy_eV_per_atom": -0.292, "structure_is_from": "the Materials Project"}], "energy_above_that_mixture_meV_per_atom": 12}, "notes_on_the_results": {"notes": ["DFT reaches this structure both by itself and after a learned potential has taken the relaxation's first steps. No distortion of lower symmetry was looked for, except any that an order of spins or orbitals brings, so the crystal may be unstable against one.", "Another structure of this formula, one from Alexandria in space group P4/mmm, lies 7 meV per atom above the crystal.", "No lower state came from starting with parallel or opposed spins."]}, "run_times": {"relaxation_and_ground_state": ["The learned potential PET-MAD, first guess at the structure, which DFT may not use (8 atoms): 9 s on 4 vCPUs (AMD EPYC).", "r²SCAN single point, 12 runs: from 9 s (8 atoms, 242 k-points, light settings) to 30 s (16 atoms, 121 k-points, spin-polarised, light settings) on 4 vCPUs (Intel Xeon), summing to 3.2 min.", "r²SCAN relaxation, 2 runs (8 atoms, 4 steps): 12 s (108 k-points) and 16 s (256 k-points) on 4 vCPUs (Intel Xeon).", "r²SCAN single point with band energies (8 atoms, 256 k-points, bands at 154 k-points): 5 s on 16 vCPUs (AMD EPYC).", "Together these used 17 vCPU-minutes."]}}